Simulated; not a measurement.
{"formula": "YCu2", "space_group": "Imma", "property": "shifts of the vibrations at Γ with pressure", "method": {"name": "harmonic modes at Γ, from force constants by perturbation theory in r²SCAN, in cells with 2% less and more volume, with the shape and atoms relaxed", "program": "The DFT code, with our own scripts for the modes and their slopes", "known_error": "In our only test on a metal, Sb, the slope was nearly twice the measured one, while in 14 insulators without moments, half of 62 measured slopes, all under 10 cm⁻¹ per GPa, were met within 0.4."}, "notes": ["A Grüneisen parameter is −d ln ν/d ln V, and a slope is that times the frequency over the bulk modulus, both at zero pressure and 0 K.", "In our tests, two codes' Grüneisen parameters differed by up to 0.15 for lines above 170 cm⁻¹, and mostly by up to 0.4 for those from 90 to 150, and none under 90 was compared. For a line near 90 cm⁻¹ that pressure softens fast, they were −5.9 and −4.4.", "In our tests on 20 non-magnetic metals in r²SCAN, 1.5 times the k-points along each axis changed the highest line's Grüneisen parameter by 3% or less in 18, and by 10 and 14% in the other two.", "The k-points can move a metal's low modes far: in our tests a denser mesh raised one by half in one metal, and made a large imaginary one real in another."], "caution": "Some of these results are doubtful; see the notes after them.", "structure": {"cell": {"a": 4.257, "b": 6.857, "c": 7.256}, "sites": [["Y", "4e", 0, 0.25, 0.0429], ["Cu", "8h", 0, 0.0522, 0.665]], "relaxed_in": "r²SCAN", "starting_structure": "a measured one from the Crystallography Open Database"}, "values": {"highest_mode_slope_cm-1_per_GPa": 3.1, "highest_mode_gruneisen_parameter": 1.26, "least_gruneisen_parameter_of_modes_from_50_cm-1": 0.2, "modes": [{"frequency_cm-1": 72, "symmetry": "Ag", "allowed_in": "Raman", "gruneisen_parameter": 7.1, "slope_cm-1_per_GPa": 6.1, "kinetic_energy_and_motion": "Cu 65%, Y 35%"}, {"frequency_cm-1": 109, "symmetry": "B1g", "allowed_in": "Raman", "gruneisen_parameter": 0.5, "slope_cm-1_per_GPa": 0.6, "kinetic_energy_and_motion": "Cu 100%"}, {"frequency_cm-1": 114, "symmetry": "B1u", "allowed_in": "infrared", "gruneisen_parameter": 4.1, "slope_cm-1_per_GPa": 5.6, "kinetic_energy_and_motion": "Cu 91%"}, {"frequency_cm-1": 114, "symmetry": "B3g", "allowed_in": "Raman", "gruneisen_parameter": 0.2, "slope_cm-1_per_GPa": 0.2, "kinetic_energy_and_motion": "Cu 97%"}, {"frequency_cm-1": 125, "symmetry": "B2g", "allowed_in": "Raman", "gruneisen_parameter": 1.4, "slope_cm-1_per_GPa": 2.0, "kinetic_energy_and_motion": "Y 97%"}, {"frequency_cm-1": 132, "symmetry": "B2u", "allowed_in": "infrared", "gruneisen_parameter": 0.9, "slope_cm-1_per_GPa": 1.5, "kinetic_energy_and_motion": "Cu 62%, Y 38%"}, {"frequency_cm-1": 134, "symmetry": "B3g", "allowed_in": "Raman", "gruneisen_parameter": 0.8, "slope_cm-1_per_GPa": 1.3, "kinetic_energy_and_motion": "Cu 55%, Y 45%"}, {"frequency_cm-1": 151, "symmetry": "B3u", "allowed_in": "infrared", "gruneisen_parameter": 1.7, "slope_cm-1_per_GPa": 3.0, "kinetic_energy_and_motion": "Y 59%, Cu 41%"}, {"frequency_cm-1": 155, "symmetry": "B1u", "allowed_in": "infrared", "gruneisen_parameter": 2.1, "slope_cm-1_per_GPa": 3.8, "kinetic_energy_and_motion": "Cu 50%, Y 50%"}, {"frequency_cm-1": 163, "symmetry": "Ag", "allowed_in": "Raman", "gruneisen_parameter": 2.9, "slope_cm-1_per_GPa": 5.6, "kinetic_energy_and_motion": "Y 64%, Cu 36%"}, {"frequency_cm-1": 166, "symmetry": "B2u", "allowed_in": "infrared", "gruneisen_parameter": 1.4, "slope_cm-1_per_GPa": 2.8, "kinetic_energy_and_motion": "Cu 80%, Y 20%"}, {"frequency_cm-1": 184, "symmetry": "Ag", "allowed_in": "Raman", "gruneisen_parameter": 1.52, "slope_cm-1_per_GPa": 3.4, "kinetic_energy_and_motion": "Cu 99%"}, {"frequency_cm-1": 189, "symmetry": "B3g", "allowed_in": "Raman", "gruneisen_parameter": 1.81, "slope_cm-1_per_GPa": 4.1, "kinetic_energy_and_motion": "Y 53%, Cu 47%"}, {"frequency_cm-1": 202, "symmetry": "B2g", "allowed_in": "Raman", "gruneisen_parameter": 1.15, "slope_cm-1_per_GPa": 2.8, "kinetic_energy_and_motion": "Cu 97%"}, {"frequency_cm-1": 204, "symmetry": "Au", "allowed_in": "neither Raman nor infrared", "gruneisen_parameter": 1.26, "slope_cm-1_per_GPa": 3.1, "kinetic_energy_and_motion": "Cu 100%"}], "bulk_modulus_GPa": 84, "percent_change_of_axes_for_1_percent_of_volume": {"a": 0.1, "b": 0.56, "c": 0.34}}, "ground_state": {"method": "r²SCAN", "program": "dft", "energy_above_hull_meV_per_atom": 0, "magnetic_order": "none"}, "notes_on_the_results": {"notes": ["If it's really a metal, free electrons largely hide the infrared lines.", "A separate calculation of its harmonic spectrum, by frozen waves, found no imaginary mode at its own wavevectors.", "The remaining notes are on the crystal's structure and ground state.", "Learned potentials relaxed some other structures of this formula and put them higher, and DFT didn't calculate them, so one may still be lower."]}, "run_times": {"this_property": ["r²SCAN relaxation in a fixed cell, 8 runs (6 atoms, 864 k-points): from 12 s (2 steps) to 23 s (3 steps) on 16 vCPUs (Intel Xeon), summing to 2.1 min.", "r²SCAN DFPT Γ-point phonons with their ground state, 3 runs (6 atoms, 864 k-points): 8.2 to 11 min each on 16 vCPUs (Intel Xeon), summing to 30 min.", "Together these used 8.6 vCPU-hours."]}}